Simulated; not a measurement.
{"formula": "FePdF6", "space_group": "R-3", "property": "refractive index and optical absorption", "method": {"name": "r²SCAN+U by independent particles, moved to HSE06's gap, without excitons, local fields, phonons or spin–orbit coupling", "program": "dft", "known_error": "We have no test on magnets, and in our tests on 54 other crystals with direct gaps over 1.2 eV, it missed the refractive index measured below the gap by 3% on average."}, "notes": ["HSE06 can hold up moments and open a false gap in a compound that is really a metal, as many with one d electron or a mixed valence are.", "The onsets share the error of HSE06's gap. In our tests on 44 magnetic insulators of 3d metals, HSE06 missed the measured gap, mostly an edge of absorption, by 0.7 eV on average, and was usually too wide.", "Coordinates of k are in the reciprocal axes of the conventional cell.", "The remaining notes are on the crystal's structure and ground state.", "r²SCAN+U can choose the wrong magnetic order, or give one to a crystal that really has none."], "caution": "Some of these results are doubtful; see the notes after them.", "structure": {"cell": {"a": 5.029, "c": 13.822}, "sites": [["Fe", "3a", 0, 0, 0], ["Pd", "3b", 0, 0, 0.5], ["F", "18f", 0.0077, 0.3644, 0.7478]], "relaxed_in": "r²SCAN+U (U = 2.5 eV on Fe)", "starting_structure": "a calculated one, made by putting other elements into a structure from the Materials Project or the Crystallography Open Database and relaxing it with the learned potential PET-OMat"}, "values": {"refractive_index_at_long_wavelengths": 1.82, "electronic_permittivity": 3.33, "refractive_index_at_589_nm": 1.93, "refractive_index_at_589_nm_by_polarisation": {"across c": 1.91, "along c": 1.95}, "birefringence_at_long_wavelengths": 0.091, "birefringence_at_589_nm": 0.091, "abbe_number": null, "onset_of_direct_absorption_at_1_per_μm_eV": 2.37, "onset_above_band_gap_eV": 0.28, "onset_of_direct_absorption_at_10_per_μm_eV": 3.99, "direct_absorption_at_589_nm_per_μm": 0, "efficiency_of_an_ideal_solar_cell_0.5_μm_thick_by_direct_absorption_percent": 11.8}, "ground_state": {"method": "r²SCAN+U", "program": "dft", "energy_above_hull_meV_per_atom": 45, "magnetic_order": "ferrimagnetic", "kind_of_order_is_decided_in_this_method": false}, "notes_on_the_results": {"notes": ["Every transition is moved up by 1.62 eV, which makes the least direct gap 2.26 eV, as in HSE06. The band gap in HSE06 is 2.08 eV, and without phonons nothing is absorbed between the two.", "The transition across r²SCAN+U's least direct gap, at a point near k = (0.33, −0.32, 0.52), is forbidden or nearly so: its Kane energy 2|p|²/m is under 0.01 eV. No transition at that point up to 3.0 eV higher has a mean Kane energy of 1 eV.", "Some polarisation reaches 1 per μm at 2.29 eV, and at 2.56 eV all of them do, a spread of 0.27 eV. By axis, it is first reached at 2.36 eV across c and 2.38 eV along c.", "Up to 9 eV, the mean ε₂, smoothed by 0.1 eV, has peaks of 0.79 at 2.7 eV, 2.1 at 4.2 eV, 3.9 at 5.4 eV and 3.4 at 7.0 eV.", "The mean index rises by 0.1489 from 656 to 486 nm, for an Abbe number of 6.2, which doesn't count, since the crystal absorbs at or near those wavelengths.", "Sunlight (AM1.5G) offers 12.8 mA/cm² above the band gap of 2.08 eV, of which a film 500 nm thick on a mirror, with no reflection at its front, absorbs 7.2 by direct transitions. With only the radiative loss of a perfect absorber with that gap, a film's efficiency would be 11.8%. That is as uncertain as the absorption near the edge.", "The shift exceeds the gap that it corrects, so the strength of the absorption near the edge is uncertain. Where that absorption is strong, the index is uncertain too, even at long wavelengths. In a magnet one shift for all transitions is crude, and those within an ion's own shell, which colour many such crystals, are missing. Its magnetic order, with its orbitals, has less symmetry than the given structure, and so adds to any difference between polarisations. Domains, or warmth, would average that part out.", "The order of its spins splits polarisations that the given structure makes alike, so the spread of the onsets is unsure, and the birefringence may owe something to that order.", "The remaining notes are on the crystal's structure and ground state.", "The magnetic order is undecided, since the states that were compared may fill their orbitals differently.", "A distortion to a lower symmetry strains the crystal by up to 2.6% and shifts atoms by up to 0.08 Å, which is averaged out in the structure that is given.", "The crystal has moments on Pd, which has no U, and in our tests on such compounds the gap in r²SCAN+U was typically a third of HSE06's."]}, "run_times": {"this_property": ["HSE06 single point with band energies (8 atoms, 80 k-points, bands at 7 k-points, spin-polarised): 20 s on 16 vCPUs (AMD EPYC).", "r²SCAN+U single point with independent-particle optics (8 atoms, 432 k-points, 74 bands, k·p interpolation between the k-points, spin-polarised): 42 s on 16 vCPUs (AMD EPYC).", "r²SCAN+U single point with independent-particle optics (8 atoms, 432 k-points, 1 k-point for the optics, 21 empty bands, spin-polarised): 38 s on 16 vCPUs (AMD EPYC).", "Together these used 27 vCPU-minutes."]}}